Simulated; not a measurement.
{"formula": "TaV5Ga6", "space_group": "P2/m", "property": "relaxed structure and formation energy", "method": {"name": "r²SCAN", "program": "dft", "known_error": "On magnetic metals in our tests, it missed measured formation enthalpies by 0.08 eV per atom and volumes by 2% on average. Its competing phases and elements may have used any of our builds. Put on one zero, their energies agreed within 0.13 meV per atom in nine of ten, but about one magnetic run in fifty ended in another state."}, "notes": ["A learned potential took the relaxation's first steps, and DFT finished it. No distortion of lower symmetry was looked for, except any that an order of spins or orbitals brings, so the crystal may be unstable against one.", "The values with spin–orbit coupling rest on a further run, with no atom moved and the spins started along c. All the others leave it out.", "The hull is built from a list of measured and predicted phases of these elements, in the same method. Most of those were relaxed by a learned potential and then loosely by DFT, which in a few left the potential's cell as it was.", "In our tests the cohesive energies of 22 transition metals missed by 0.4 eV per atom on average, and a compound carries its elements' errors in proportion.", "The states at the Fermi level are averaged over about 0.1 eV.", "A label such as V1 counts that element's sites, in the structure's order.", "The formation energy is relative to bcc Ta, bcc V and α-Ga.", "Our list of phases has no other structure of this formula, so none was compared.", "r²SCAN can give a metal moments that are too large, or that the real one lacks, and can choose the wrong order.", "r²SCAN's large moments on V made several metals' volumes over 5% too large in our tests."], "values": {"formation_energy_eV_per_atom": -0.257, "energy_above_hull_meV_per_atom": 53, "cohesive_energy_eV_per_atom": 4.29, "band_gap_eV": 0.0, "states_at_fermi_level_per_eV_per_atom": 0.49, "unenhanced_sommerfeld_coefficient_mJ_per_K2_per_mol_of_atoms": 1.15, "density_g_per_cm3": 8.06, "volume_Å3_per_atom": 14.66, "magnetic_order": "antiferromagnetic", "kind_of_order_is_decided_in_this_method": true, "net_moment_μB_per_formula_unit": 0.0, "formation_energy_with_spin_orbit_eV_per_atom": -0.257, "band_gap_with_spin_orbit_eV": 0.0, "states_at_fermi_level_with_spin_orbit_per_eV_per_atom": 0.49, "dimensions_of_bonding": 3, "is_polar": false, "nearest_neighbours_Å": {"Ga–Ga": 2.67, "V–V": 2.7, "Ta–V": 2.74}, "neighbours": {"Ta": "4 V at 2.74 Å and 8 Ga (4 at 2.77 and 4 at 2.79 Å) [cuboctahedron]", "V1": "2 V at 2.70 Å, 2 Ta at 2.74 Å and 8 Ga (4 at 2.74 and 4 at 2.77 Å) [cuboctahedron]", "V2": "3 V (1 at 2.71 and 2 at 2.74 Å), 8 Ga at 2.72 to 2.80 Å and 1 Ta at 2.74 Å [cuboctahedron]", "V3": "4 V (1 at 2.70, 2 at 2.74 and 1 at 2.81 Å) and 8 Ga (2 at 2.72, 4 at 2.73 and 2 at 2.77 Å) [cuboctahedron]", "Ga1": "4 Ga (1 at 2.67, 2 at 2.74 and 1 at 2.80 Å), 6 V (2 at 2.73, 2 at 2.74 and 2 at 2.76 Å) and 2 Ta at 2.77 Å [cuboctahedron]", "Ga2": "4 Ga at 2.71 to 2.76 Å, 7 V at 2.72 to 2.80 Å and 1 Ta at 2.79 Å [cuboctahedron]"}, "lowest_mixture_of_other_formulas": [{"formula": "VGa", "space_group": "P4/mmm", "share_of_atoms": 0.796, "formation_energy_eV_per_atom": -0.301, "structure_is_by_analogy": true}, {"formula": "Ta3Ga2", "space_group": "P4/mbm", "share_of_atoms": 0.139, "formation_energy_eV_per_atom": -0.364, "structure_is_from": "the Materials Project"}, {"formula": "V2Ga5", "space_group": "P4/mbm", "share_of_atoms": 0.065, "formation_energy_eV_per_atom": -0.305, "structure_is_from": "the Materials Project"}], "energy_above_that_mixture_meV_per_atom": 53}, "structure": {"cell": {"a": 4.782, "b": 5.471, "c": 6.723, "beta": 90.78}, "sites": [["Ta", "1a", 0, 0, 0], ["V", "1b", 0, 0.5, 0], ["V", "2m", 0.3376, 0, 0.3331], ["V", "2n", 0.3249, 0.5, 0.3308], ["Ga", "2j", 0.5, 0.2562, 0], ["Ga", "4o", 0.1711, 0.2522, 0.6629]], "relaxed_in": "r²SCAN", "before_relaxation": {"source": "a calculated one from the Alexandria database", "space_group": "P2/m", "cell": {"a": 4.833, "b": 5.378, "c": 6.702, "beta": 93.04}, "sites": [["Ta", "1a", 0, 0, 0], ["V", "1b", 0, 0.5, 0], ["V", "2m", 0.3408, 0, 0.3358], ["V", "2n", 0.331, 0.5, 0.3335], ["Ga", "2j", 0.5, 0.2566, 0], ["Ga", "4o", 0.168, 0.2528, 0.6623]]}}, "run_times": {"relaxation_and_ground_state": ["The learned potential PET-OMat, first guess at the structure, which DFT may not use (12 atoms): 9 s on 4 vCPUs (Intel Xeon).", "r²SCAN single point (12 atoms, 60 k-points, spin-polarised): 61 s on 4 vCPUs (AMD EPYC).", "r²SCAN single point, 12 runs (spin-polarised, light settings): from 80 s to 5.3 min (both of those: 24 atoms, 96 k-points) on 16 vCPUs, summing to 32 min.", "r²SCAN relaxation, 3 runs (spin-polarised): from 31 s (12 atoms, 480 k-points, 4 steps) to 66 s (24 atoms, 120 k-points, 7 steps) on 16 vCPUs, summing to 2.3 min.", "r²SCAN single point (12 atoms, 200 k-points, light settings): 15 s on 4 vCPUs (Intel Xeon).", "r²SCAN single point, 31 runs (spin-polarised): from 6 s (12 atoms, 200 k-points, light settings) to 81 s (24 atoms, 96 k-points, light settings) on 16 vCPUs, summing to 16 min.", "r²SCAN single point with band energies (24 atoms, 270 k-points, bands at 199 k-points, spin-polarised): 1.7 min on 16 vCPUs (AMD EPYC).", "r²SCAN single point with density of states (24 atoms, 60 k-points, 480-point k-mesh for the density of states, spin-polarised): 45 s on 16 vCPUs (AMD EPYC).", "r²SCAN+SOC single point with density of states (24 atoms, 60 k-points, 480-point k-mesh for the density of states): 5.5 min on 16 vCPUs (Intel Xeon).", "Together these used 16 vCPU-hours."]}}